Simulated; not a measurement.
{"formula": "RhF3", "space_group": "C2/c", "property": "refractive index and optical absorption", "method": {"name": "r²SCAN by independent particles, moved to HSE06's gap, without excitons, local fields, phonons or spin–orbit coupling", "program": "dft"}, "notes": ["The onsets share the error of HSE06's gap. In our tests on 13 compounds of Ru, Rh or Os without moments, to which it gave under 2.3 eV, HSE06's gap was always wider than the measured one, by 0.35 eV on average."], "caution": "Some of these results are doubtful; see the notes after them.", "values": {"refractive_index_at_long_wavelengths": 2.12, "electronic_permittivity": 4.49, "refractive_index_at_589_nm": 2.39, "refractive_index_at_589_nm_by_polarisation": {"along b": 2.2, "at 7° from c": 2.24, "nearly perpendicular to the bc plane": 2.7}, "birefringence_at_long_wavelengths": 0.212, "birefringence_at_589_nm": 0.505, "abbe_number": null, "onset_of_direct_absorption_at_1_per_μm_eV": 2.46, "onset_above_band_gap_eV": 0.1, "onset_of_direct_absorption_at_10_per_μm_eV": 2.54, "direct_absorption_at_589_nm_per_μm": 0, "efficiency_of_an_ideal_solar_cell_0.5_μm_thick_by_direct_absorption_percent": 12.6}, "structure": {"cell": {"a": 16.143, "b": 5.112, "c": 5.355, "beta": 105.53}, "sites": [["Rh", "8f", 0.1219, 0.2452, 0.8732], ["F", "4c", 0.25, 0.25, 0], ["F", "4e", 0, 0.8554, 0.25], ["F", "8f", 0.0973, 0.4189, 0.1781], ["F", "8f", 0.1429, 0.0905, 0.5598]], "relaxed_in": "r²SCAN", "starting_structure": "a guess, made by putting other elements into another crystal's structure, and relaxing or resizing it with learned potentials"}, "ground_state": {"method": "r²SCAN", "program": "dft", "energy_above_hull_meV_per_atom": 100, "magnetic_order": "none"}, "notes_on_the_results": {"notes": ["The shift to HSE06's gap, of 1.72 eV, is probably set by d or f levels. It would then be false for the other transitions, and this spectrum far from the real one.", "Every transition is moved up by 1.72 eV, which makes the least direct gap 2.46 eV, as in HSE06. The band gap in HSE06 is 2.36 eV, and without phonons nothing is absorbed between the two.", "The transition across r²SCAN's least direct gap, at Γ, is weak: its Kane energy 2|p|²/m is 0.24 eV, as a mean over polarisations. No transition at that point up to 3.0 eV higher has a mean Kane energy of 1 eV. But absorption is strong just above that gap, so the transition across the least direct gap doesn't describe the edge.", "Some polarisation reaches 1 per μm at 2.46 eV, and at 2.89 eV all of them do, a spread of 0.43 eV. The first polarisation lies nearly perpendicular to the bc plane and the last along b, 90° apart.", "Up to 9 eV, the mean ε₂, smoothed by 0.1 eV, has peaks of 6.8 at 3.8 eV and 5.1 at 8.7 eV.", "The mean index rises by 0.4875 from 656 to 486 nm, for an Abbe number of 2.9, which doesn't count, since the crystal absorbs at or near those wavelengths.", "Sunlight (AM1.5G) offers 8.0 mA/cm² above the band gap of 2.36 eV, of which a film 500 nm thick on a mirror, with no reflection at its front, absorbs 6.7 by direct transitions. With only the radiative loss of a perfect absorber with that gap, a film's efficiency would be 12.6%. That is as uncertain as the absorption near the edge.", "The shift exceeds the gap that it corrects, so the strength of the absorption near the edge is uncertain.", "The remaining notes are on the crystal's structure and ground state.", "The crystal lies 100 meV per atom above another structure of this formula, a measured one (COD 2310599) in space group R-3c.", "In our tests on compounds of Rh, Ir, Pd, Pt or Au with oxygen or a halogen, so narrow a gap in r²SCAN was typically 45 to 65% narrower than HSE06's, which may itself be too wide."], "on_the_method": {"known_error": "In our test on pyrite, in which so large a shift was set by d levels, this method put the edge of absorption over 1 eV too high."}}, "run_times": {"this_property": ["HSE06 single point with band energies (16 atoms, 72 k-points, bands at 4 k-points): 53 s on 16 vCPUs (Intel Xeon).", "r²SCAN single point with independent-particle optics (16 atoms, 147 k-points, 143 bands, k·p interpolation between the k-points): 2.8 min on 4 vCPUs (Intel Xeon).", "r²SCAN single point with independent-particle optics (16 atoms, 147 k-points, 1 k-point for the optics, 41 empty bands): 44 s on 4 vCPUs (Intel Xeon).", "Together these used 28 vCPU-minutes."]}}